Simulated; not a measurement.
{"step": "Ni(CH2CHCH2)2* → Ni(CH2CHCH2)* + CH2CHCH2*", "covered_by": "CH2CHCH2*, 3 in the cell, or 2.9 a nm²", "face": "δ-Ni₂Si(100)", "about": "Part of a network of reactions for the thermal atomic layer deposition of Ni2Si on itself. The slab was cut from the crystal at rev-vdW-DF2's lattice (a = 5.016, b = 3.715, c = 7.040 Å), and is 6.9 Å thick, with its lowest 44% of atoms held and Ni outermost. In rev-vdW-DF2 it had the lowest surface energy, by only 1 to 3%, of 57 endings of 9 low-index faces that aren't polar, each in its smallest cell, at chemical potentials midway between those of the film's equilibria with its two neighbouring solids. In rev-vdW-DF2's tests of this slab with Cl, CO and an adatom, a finer k-mesh than the energies' moved an energy of adsorption by up to 0.007 eV (0.5%), a wider cell (where the site was the same) by 0.009 eV (0.7%), and more held layers by 0.07 eV (5.0%), where the percentages are of those energies' mean size. The film is taken to be this form of the crystal, though it may grow in another, or be amorphous.", "method": "Plane-wave PAW DFT in our DFT code. rev-vdW-DF2 made the structures and vibrations, from starts that learned potentials proposed, and r²SCAN+rVV10, optB88-vdW and RPBE are single points on those structures. optB88-vdW is close kin to rev-vdW-DF2, so their agreement shows little. RPBE has no dispersion, so it binds large fragments too weakly, to the slab and to each other. A star marks what is adsorbed. Energies are electronic, with no zero-point energy unless they say so. PET-MAD ran with D3 dispersion. The slab is Ni48Si24, with its lowest 32 atoms held, in a cell of 1.05 nm² by 25 Å, with a dipole correction. Its k-mesh is 2×2 shifted for structures and 3×3 for energies, which are extrapolated from a Gaussian smearing of 0.2 eV. Each energy had a search for lower electronic states. rev-vdW-DF2's also tested for a magnet, and the other methods have spin only where it found one. In a bond or a structure the slab's atoms are marked (s) and the layer's (l), and z is from the slab's highest atom under the layer alone. Atoms count as bonded within 1.22 times the sum of their covalent radii plus 0.1 Å, and hollows of different stacking aren't told apart. Wavenumbers are with the slab held still, so by the reduced mass the stretch of a bond to one of its atoms is too low, by up to about half where that atom is much the lighter. The layer is held still too, so the stretch of a heavy atom's bond to one of its light atoms can be several times too low. The layer's copies are spectators, and whatever the equation names is added to them. Every structure has that same count, which stay whole on the slab but are arranged anew, and its energy is taken against the layer alone, as its own search arranged it, which needn't be the lowest way. What is added can squeeze the spectators into the rest of a small cell, which can cost more than on a wide face at this coverage. Only a metal atom that is added, bare or in a complex, may bond to spectators, and not if one of its ligands is their like. Any other bond to one counts as another species, and so as another step. Whether such a layer would form, or last at a process's temperature, isn't tested here. Each reactant and product is at its lowest found, in a cell of its own with the whole layer. But Ni(CH2CHCH2)2* was sought by landing the free molecule, so a lower form may lie behind a barrier. A path may pass through such a form, and the values still count from the given one.", "the_layer_alone_in_rev-vdW-DF2": {"copies_by_their_bonds": {"C to 1 Ni (×3)": 3}}, "search": "The learned potential PET-MAD began 32 scans, tried tops in 64 further arrangements of the spectators, and refined the lowest. A further search put DFT's top on the clean face among the spectators. DFT tried only the lowest few paths, and a lower one may exist. Moves between sites, of the spectators too, are taken to be faster than the step.", "known_errors": ["Against 15 barriers of small molecules on Ru, Rh, Ir and NiAl, derived from measurements (three are those of functionals that match molecular beams, one of them RPBE), the mean absolute error was 0.41 eV (46% of the mean size) in rev-vdW-DF2, 0.50 (55%) in r²SCAN+rVV10, 0.35 (39%) in optB88-vdW and 0.16 (18%) in RPBE. On average rev-vdW-DF2 put the 7 from the gas 0.56 eV (77%) too low, the 5 splittings on the surface 0.29 eV (31%) too low and the 3 recombinations 0.28 eV (22%) too high. In rev-vdW-DF2, 29 differences between them of over 0.2 eV (0.87 on average) were 58% off, and 86% had the right sign. So rev-vdW-DF2 missed our pass mark (0.2 eV and 25%, with differences under 50% off and 85% right in sign). RPBE met it. Trends between faces are barely tested. No measured case had a halogen, a precursor or a large ligand, or was on Mo or a silicide.", "In all 26 whole reactions that were checked against tabulated enthalpies (of metal halides, carbonyls and RuO₄), all four methods put the way from the gaseous precursor to the film too far uphill, by a mean 1.6 to 1.9 eV a molecule (47% to 57% of the mean size). Their spread doesn't show this error, and how it's shared among the steps is unknown.", "That check is of clean faces. Among spectators only two values were checked, water's binding among O on Ru and CO's barrier to burning among O on Rh (with 0.44 of a layer, against the measured 0.5), and the mean absolute error was 0.18 eV (20% of the mean size) in rev-vdW-DF2, 0.33 (37%) in r²SCAN+rVV10, 0.18 (21%) in optB88-vdW and 0.27 (30%) in RPBE. These are too few for a pass.", "A lower arrangement may exist. A fragment that is no step's reactant has seldom had such a start.", "Of 161 random states and tops on covered faces, a search twice as long from another seed found one lower by over 0.1 eV for 29 (18%), by 1.12 eV at most, and only a higher one for 25. It found one for 1 of the 2 that had none.", "In 14 random cases with no spin in the narrower cells, VASP's r²SCAN+rVV10 gave the saddles' heights over their two ends within 0.008 eV of this program's on average (1.0% of their mean size), and 0.04 eV at worst."], "outcome": "The top is a saddle that was converged on DFT's forces, with a negative curvature along its mode. DFT relaxations from its two sides gave the structures before and after it. Those could stop at 0.05 eV/Å, so either may be a shelf and no true minimum.", "top_above_the_reactants_eV": {"covered": {"rev-vdW-DF2": 0.82, "r²SCAN+rVV10": 0.72, "optB88-vdW": 0.92, "RPBE": 0.98, "range": "0.26 eV, 30% of their mean size (0.20 eV without RPBE)"}, "clean": {"rev-vdW-DF2": 0.34, "r²SCAN+rVV10": 0.33, "optB88-vdW": 0.35, "RPBE": 0.32}}, "top_above_the_free_molecule_eV": {"covered": {"rev-vdW-DF2": -0.03, "r²SCAN+rVV10": -0.29, "optB88-vdW": 0.0, "RPBE": 2.32, "range": "2.61 eV, 395% of their mean size (0.29 eV without RPBE)", "signs": "differ, but only by RPBE's"}, "clean": {"rev-vdW-DF2": -2.71, "r²SCAN+rVV10": -3.03, "optB88-vdW": -2.57, "RPBE": -1.05}}, "rise_of_the_top_from_the_clean_face_eV": {"rev-vdW-DF2": 2.68, "r²SCAN+rVV10": 2.75, "optB88-vdW": 2.58, "RPBE": 3.37, "range": "0.79 eV, 28% of their mean size (0.17 eV without RPBE)", "signs": "agree"}, "entrance": "PET-MAD pressed the molecule through the layer onto the slab and lifted it off in several ways, and DFT relaxed only the highest point of the lowest one or two, with the height of its centre held and springs that keep its bonds from stretching far, which can raise it. A point whose layer then moved by over 0.8 Å is passed over, so the easiest way in may be lower. It lay 2.5 Å from the slab, and at 0.09 eV against the free molecule in rev-vdW-DF2. So no clear barrier over the gas was seen, but the potential may hide one further in. The layer moved by up to 0.7 Å in that relaxation, so a point further in may lie higher.", "rates": {"about": "By transition-state theory, at kT/h over the highest in free energy of the top and the two sides, with no tunnelling, diffusion or count of equivalent paths. Where two fragments meet, a constant is per site, and is to be multiplied by both coverages. The adsorbate's atoms vibrate harmonically on a rigid slab, with imaginary modes and those under 50 cm⁻¹ raised to that, which understates the entropy of what is loosely bound. They leave out the layer's own vibrations and the entropy of its arrangements. The products apart have no energy here, so no rise to them is counted.", "°C": [200, 300, 400], "forward": {"rev-vdW-DF2_zero_point_change_to_the_top_eV": -0.01, "rev-vdW-DF2_prefactor_over_the_top_at_300_°C_per_s": "4.7e+12", "log10_rate_constant_per_s": {"rev-vdW-DF2": [4.1, 5.6, 6.7], "r²SCAN+rVV10": [5.1, 6.4, 7.4], "optB88-vdW": [2.9, 4.7, 5.9], "RPBE": [2.3, 4.2, 5.5], "range": [2.8, 2.2, 1.9], "range_without_RPBE": [2.2, 1.7, 1.5]}}, "from_the_gas": {"about": "Of an ideal gas that is trapped at every collision, and then either leaves or takes this step, on 15 sites a nm². It assumes a free way to where the path begins, which may be a ready hole in the layer, so the real chance may be orders of magnitude lower.", "collisions_per_site_and_s_at_10_Pa": [6800.0, 6200.0, 5700.0], "log10_chance_per_collision_if_the_way_in_is_free": {"rev-vdW-DF2": [-5.5, -5.3, -5.2], "r²SCAN+rVV10": [-2.7, -3.0, -3.2], "optB88-vdW": [-5.8, -5.6, -5.4], "RPBE": [-30.5, -26.0, -22.7], "range": [27.8, 23.0, 19.5], "range_without_RPBE": [3.1, 2.6, 2.2]}}}, "in_rev-vdW-DF2": {"apart": {"Ni(CH2CHCH2)2*": "Ni to 3 Ni and 2 Si; C to 1 Ni (×2)"}, "along_the_path": {"before": {"eV_against_the_top_on_the_structures_mesh": -0.81, "parting_Ni1–C2_Å": 2.0, "bonded": "Ni to 3 Ni and 2 Si; C to 1 Ni (×2)"}, "top": {"eV_against_the_top_on_the_structures_mesh": 0.0, "parting_Ni1–C2_Å": 2.65, "bonded": "Ni to 4 Ni and 2 Si; C to 1 Ni (×3)"}, "after": {"eV_against_the_top_on_the_structures_mesh": -0.04, "parting_Ni1–C2_Å": 3.12, "bonded": "Ni to 3 Ni and 2 Si; C to 1 Ni (×3)"}}, "at_the_top": {"bonds_to_the_slab_Å": {"Ni1–Si(s)": [2.21, 2.51], "Ni1–Ni(s)": [2.57, 2.6, 2.64, 2.74], "C2–Ni(s)": [2.27], "C5–Ni(s)": [1.99], "C7–Ni(s)": [2.09]}, "own_bonds_Å": {"C2–C5": 1.41, "C5–C7": 1.42, "Ni1–C10": 2.08, "C10–C13": 1.47, "C13–C15": 1.35}, "bader_charge_e": -0.46, "bader_charges_e": {"Ni1": 0.09, "C2": -0.15, "C5": -0.09, "C7": -0.15, "C10": -0.21, "C13": -0.04, "C15": -0.08}, "work_function_eV": {"the_layer_alone": 4.24, "with_it": 4.11}, "wavenumbers_cm-1": "29 67 97 116 121 134 146 178 204 211 237 267 307 370 409 454 471 614 644 687 698 793 851 856 893 915 919 964 985 999 1040 1185 1192 1216 1297 1373 1386 1420 1443 1471 1584 2893 2986 3041 3048 3051 3063 3110 3128 3147 3237", "to_the_nearest_spectators_Å": ["H12–H(l) 1.94", "H3–C(l) 2.29", "Ni1–H(l) 2.29"], "structure_Å": "Ni1 0.00 0.00 0.44; C2 1.73 1.32 1.96; H3 1.51 2.37 1.94; H4 0.95 0.70 2.38; C5 3.07 0.89 2.04; H6 3.28 -0.14 2.32; C7 4.14 1.76 1.67; H8 5.16 1.42 1.82; H9 4.00 2.83 1.81; C10 0.40 -1.47 1.86; H11 1.50 -1.56 1.86; H12 -0.04 -2.39 1.44; C13 -0.10 -1.23 3.22; H14 -1.17 -1.37 3.39; C15 0.64 -0.85 4.28; H16 1.72 -0.70 4.22; H17 0.18 -0.71 5.26; Ni(s) -0.73 -0.24 -2.04; Ni(s) 1.03 1.49 -1.48; Si(s) 1.67 -0.68 -0.84; Si(s) -1.11 1.93 -0.72; Ni(s) -0.03 -2.26 -0.80; Ni(s) -2.60 0.25 -0.39; Ni(s) 2.96 1.11 0.06; H(l) -0.79 -3.84 2.48; C(l) 1.66 4.59 1.36; H(l) -1.55 0.51 2.04"}}, "notes": ["In RPBE the reactant lies above the free molecule at this structure, so barriers and rates from that state mean little there."], "doubts": ["Some of these results are doubtful; see the notes after them."], "notes_on_the_results": {"doubts": ["On a rigid slab the saddle has no imaginary mode, so its lowest one is left out of the rates."]}, "run_times": ["a search for a fragment's layers with the learned potential PET-MAD (152 atoms): 7,235 s on 16 vCPUs (AMD EPYC).", "anneals by molecular dynamics, and relaxations with a learned potential, and not DFT (96 atoms): 108 s on one shared H100.", "relaxations with a learned potential, and not DFT (96 atoms): 2 s on one shared H100.", "rev-vdW-DF2 relaxation of a slab in our DFT code, 5 runs (96 atoms): 134 to 288 s each on 16 vCPUs (AMD EPYC).", "rev-vdW-DF2 single point on a slab in our DFT code, with a search for lower electronic states, 3 runs (96 to 113 atoms): 38 to 431 s each on 16 vCPUs (AMD EPYC).", "a search for a fragment's poses with the learned potential PET-MAD (89 atoms): 1,311 s on 16 vCPUs (AMD EPYC).", "a search for a step's saddles with the learned potential PET-MAD, 3 runs (89 to 113 atoms): 1,020 to 2,093 s each on 16 vCPUs (AMD EPYC, Intel Xeon).", "a search for a fragment's poses among spectators with the learned potential PET-MAD (113 atoms): 1,464 s on 16 vCPUs (AMD EPYC).", "rev-vdW-DF2 search for a saddle and its ends in our DFT code, with the learned potential PET-MAD choosing the steps, 3 runs (113 atoms): 503 to 763 s each on 16 vCPUs (AMD EPYC, Intel Xeon).", "r²SCAN+rVV10 single point on a slab in our DFT code, with a search for lower electronic states, 2 runs (96 to 113 atoms): 183 to 218 s each on 16 vCPUs (AMD EPYC, Intel Xeon).", "optB88-vdW single point on a slab in our DFT code, with a search for lower electronic states, 2 runs (96 to 113 atoms): 65 to 130 s each on 16 vCPUs (AMD EPYC).", "RPBE single point on a slab in our DFT code, with a search for lower electronic states, 2 runs (96 to 113 atoms): 41 to 63 s each on 16 vCPUs (AMD EPYC).", "rev-vdW-DF2 force constants of an adsorbate by finite differences in our DFT code, 3 runs (113 atoms): 474 to 822 s each on 16 vCPUs (AMD EPYC, Intel Xeon)."]}